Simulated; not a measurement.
{"material": "amorphous La₂Si₂O₇", "defect": "Re in place of Si", "method": "These results are calculated by density functional theory, in the hybrid HSE06 unless a key names another functional. The film is modelled by 6 periodic cells, with no surface, which were chosen from 8 for a low energy, a wide gap and few dangling bonds. First the learned potential PET-MAD-S 1.6 quenched them from the melt at about 70 K/ps, with springs to keep hot anions from pairing. r²SCAN then aged each by keeping whichever of over 100 local disturbances lowered it, and r²SCAN+rVV10 relaxed it to zero stress. Plain r²SCAN then relaxed its atoms once more. Each site is a random Si atom of a cell. The film only relaxes about the defect, and isn't melted or annealed with it, so an impurity that was there during growth may be bonded otherwise. Our plane-wave PAW DFT code relaxed each charge at fixed volume and spin, first in r²SCAN (500 eV) from distorted starts and from the neighbouring charges' structures, and then in HSE06 (450 eV) from the best of those, at Γ. Spin–orbit coupling and zero-point motion are left out. Charged cells have Kumagai and Oba's correction, and vertical levels that of Gake et al., both in our own code, with the film's dielectric constants from perturbation theory in r²SCAN, at Γ in one to three of its cells.", "known_error": "In our tests, mostly on vacancies, H and main-group guests in oxides and nitrides, a site's thermodynamic level in HSE06 moved by 0.05 eV in VASP at the same structures (root mean square), by 0.2 in a cell four times as large, and by 0.2 with 60% more starts, which moved a mean of six sites by 0.1. Most hardly moved, and a few by 1 eV or more. Those starts moved HSE06's vertical levels by 0.4 eV, and formation energies in both HSE06 and r²SCAN by 0.2, apart from two sites in Si₃N₄. Where we compared them, HSE06's gaps of such cells lay from about 1.5 eV under measured ones (SiO₂ and AlN) to about 1 over (Nb₂O₅), so whether a level near an edge is in a real film's gap isn't settled.", "check_against_measurements": "In HSE06, eleven vertical levels in amorphous oxides were 0.9 eV from measured absorption, photoemission and detrapping energies (root mean square), which misses our bar of 0.6, though an absorption also has the attraction that these leave out. The error in a change was 1.2 eV, against 2.1 for predicting none. HSE06's thermodynamic levels in two silicate glasses failed against redox potentials in melts: under 80% of pairs were in order, and changes were worse than predicting none. A melt compensates each charge and these cells don't, and the errors follow the defect's charge, by about 1 eV for each unit.", "definitions": "A level is the Fermi level at which two relaxed charges are equal in energy, whatever barrier lies between them. A vertical level keeps the atoms of its first charge, and has no attraction between electron and hole. Each method's edges are its own highest filled and lowest empty levels of the same cell with nothing added. They can be tail states, and they and the film's own traps can lie on the miscoordinated atoms that a fast quench leaves. U is the level at which a charge gains an electron less that at which it loses one. It is given only at sites where every carrier is on or beside the defect, and the spin on the Re changes in both steps with no bond between anions made or broken, so its mean needn't be the difference of the mean levels. A carrier counts as spread if under about half of it lies in a sphere of 15 atoms' volume. So small a cell can't hold a shallow, hydrogen-like state. A state with no unpaired electron is spin-restricted. Each method has its own state of each charge, which is the lowest that it found, except that one with a spread carrier has to be 0.7 eV lower to count, and one with a carrier trapped elsewhere 0.5 eV. Charges that weren't tried can be lower, as the film itself can trap further carriers. A bond is any contact within 0.45 Å of the covalent radii's sum that no third atom bridges at over 80°. Formation energies have the Fermi level at the method's own valence edge, and exchange atoms with hcp Re and Si. They leave out what the glass itself gained, where undoing the defect shows a gain. If the Re held all the change, its formal valence would be the charge plus 4. An atom's spin or share is that in its Voronoi cell.", "charges_tried": ["+3", "+2", "+1", "0", "−1"], "site": "3 of 6", "place_angstrom": [5.18, 7.51, 0.56], "bonds_of_the_Si_that_was_there_in_r2scan": "O at 1.57, O at 1.62, O at 1.64, O at 1.68 Å", "the_host_cells_atoms_by_number_of_bonds_in_r2scan": {"La": {"6": 5, "7": 5, "8": 8, "9": 2}, "O": {"2": 6, "3": 41, "4": 23}, "Si": {"4": 20}}, "structure_before_relaxing_made_from_the_r2scan_host": {"lattice_angstrom": [[11.81, 0.289, 0.08], [0.31, 12.136, 0.123], [0.08, 0.119, 11.095]], "positions_angstrom": {"La1": [2.9, 0.61, 9.01], "La2": [9.07, 11.28, 7.89], "La3": [2.31, 6.81, 6.13], "La4": [4.66, 9.2, 4.37], "La5": [11.25, 7.56, 8.66], "La6": [0.6, 5.82, 1.47], "La7": [6.81, 10.69, 10.8], "La8": [9.57, 10.45, 2.65], "La9": [7.9, 5.48, 3.85], "La10": [0.97, 10.53, 6.26], "La11": [8.56, 6.99, 11.6], "La12": [9.14, 1.71, 4.58], "La13": [5.06, 5.18, 8.79], "La14": [9.19, 1.2, 11.03], "La15": [0.87, 11.96, 1.95], "La16": [0.75, 3.51, 7.18], "La17": [2.43, 9.13, 9.3], "La18": [5.68, 0.38, 2.59], "La19": [8.43, 3.97, 7.58], "La20": [3.41, 3.12, 1.04], "O21": [3.61, 7.03, 4.22], "O22": [7.1, 0.71, 9.63], "O23": [8.94, 7.86, 9.38], "O24": [3.94, 8.6, 0.26], "O25": [1.64, 11.87, 4.22], "O26": [6.65, 7.6, 4.76], "O27": [5.0, 1.09, 6.69], "O28": [6.82, 0.6, 4.6], "O29": [8.92, 9.14, 4.76], "O30": [3.34, 6.92, 8.65], "O31": [2.51, 10.79, 0.04], "O32": [4.67, 9.29, 6.69], "O33": [6.91, 8.97, 8.21], "O34": [2.03, 9.01, 4.79], "O35": [6.86, 9.89, 3.4], "O36": [3.17, 5.23, 2.19], "O37": [11.98, 10.16, 3.12], "O38": [2.94, 4.69, 10.07], "O39": [4.77, 1.83, 10.42], "O40": [10.56, 5.8, 10.9], "O41": [9.24, 3.58, 9.91], "O42": [4.37, 11.6, 4.32], "O43": [10.91, 11.25, 0.69], "O44": [5.34, 5.19, 3.84], "O45": [10.7, 5.78, 3.21], "O46": [1.29, 7.5, 2.7], "O47": [10.44, 9.49, 6.88], "O48": [10.03, 0.85, 8.82], "O49": [5.5, 2.84, 2.14], "O50": [9.65, 4.89, 5.37], "O51": [5.05, 7.22, 2.17], "O52": [1.03, 3.55, 1.19], "O53": [6.73, 11.1, 6.85], "O54": [10.39, 2.67, 6.82], "O55": [5.1, 10.7, 8.98], "O56": [7.32, 4.92, 1.54], "O57": [7.09, 2.51, 0.25], "O58": [8.72, 7.52, 6.82], "O59": [2.34, 10.97, 8.01], "O60": [1.3, 5.56, 8.09], "O61": [6.45, 3.23, 8.85], "O62": [10.83, 12.27, 6.54], "O63": [1.3, 6.91, 10.31], "O64": [0.58, 4.98, 5.29], "O65": [9.18, 10.7, 10.1], "O66": [11.88, 3.7, 9.9], "O67": [11.14, 1.9, 0.81], "O68": [4.91, 10.83, 1.3], "O69": [2.7, 1.45, 5.34], "O70": [0.65, 1.19, 7.76], "O71": [4.4, 5.44, 6.44], "O72": [7.17, 6.17, 8.38], "O73": [11.66, 9.65, 9.78], "O74": [9.96, 8.83, 0.77], "O75": [7.87, 11.76, 1.43], "O76": [10.86, 7.32, 5.41], "O77": [6.65, 8.42, 11.42], "O78": [1.23, 8.38, 7.42], "O79": [2.95, 1.18, 2.58], "O80": [3.14, 2.72, 7.54], "O81": [4.57, 3.16, 5.2], "O82": [2.78, 9.71, 2.43], "O83": [7.78, 1.22, 6.79], "O84": [5.24, 6.3, 10.8], "O85": [10.06, 0.36, 3.17], "O86": [8.05, 2.83, 2.81], "O87": [6.83, 4.41, 5.77], "O88": [8.32, 7.65, 2.77], "O89": [1.84, 1.67, 10.84], "O90": [10.46, 5.19, 8.32], "Si91": [5.71, 10.0, 7.66], "Si92": [2.77, 0.45, 4.03], "Si93": [7.58, 8.55, 3.9], "Si94": [3.86, 2.16, 6.22], "Si95": [6.98, 3.34, 1.68], "Si96": [10.54, 10.11, 10.84], "Si97": [2.23, 5.96, 9.38], "Si98": [3.55, 10.04, 1.01], "Si99": [6.31, 2.08, 9.98], "Si100": [10.89, 1.29, 7.54], "Si101": [7.85, 7.6, 8.21], "Si102": [0.5, 2.51, 0.08], "Si103": [10.47, 4.58, 9.84], "Si104": [1.49, 8.96, 3.25], "Si105": [4.2, 6.11, 3.05], "Si106": [10.94, 5.74, 4.8], "Si107": [9.76, 8.39, 5.94], "Si108": [5.27, 4.61, 5.38], "Si109": [6.45, 0.54, 6.17], "Re110": [5.18, 7.51, 0.56]}}, "gap_in_hse06_ev": 5.94, "gap_in_r2scan_ev": 4.68, "levels": [{"charges": "+3/+2", "above_valence_edge_in_hse06_ev": 1.89, "below_conduction_edge_in_hse06_ev": 4.05, "above_valence_edge_in_r2scan_ev": 1.32}, {"charges": "+2/+1", "above_valence_edge_in_hse06_ev": 3.0, "below_conduction_edge_in_hse06_ev": 2.93, "above_valence_edge_in_r2scan_ev": 2.37}, {"charges": "+1/0", "above_valence_edge_in_hse06_ev": 2.97, "below_conduction_edge_in_hse06_ev": 2.97, "above_valence_edge_in_r2scan_ev": 2.3}, {"charges": "0/−1", "above_valence_edge_in_hse06_ev": 4.75, "below_conduction_edge_in_hse06_ev": 1.19, "above_valence_edge_in_r2scan_ev": 3.88}, {"charges": "+2/0", "above_valence_edge_in_hse06_ev": 2.99, "below_conduction_edge_in_hse06_ev": 2.95, "above_valence_edge_in_r2scan_ev": 2.33}], "vertical_levels": [{"from_charge": "+3", "to_charge": "+2", "above_valence_edge_in_hse06_ev": 2.99, "below_conduction_edge_in_hse06_ev": 2.94}, {"from_charge": "+2", "to_charge": "+3", "above_valence_edge_in_hse06_ev": 0.81, "below_conduction_edge_in_hse06_ev": 5.13}, {"from_charge": "+2", "to_charge": "+1", "above_valence_edge_in_hse06_ev": 4.33, "below_conduction_edge_in_hse06_ev": 1.61}, {"from_charge": "+1", "to_charge": "+2", "above_valence_edge_in_hse06_ev": 1.19, "below_conduction_edge_in_hse06_ev": 4.75}, {"from_charge": "+1", "to_charge": "0", "above_valence_edge_in_hse06_ev": 4.3, "below_conduction_edge_in_hse06_ev": 1.64}, {"from_charge": "0", "to_charge": "+1", "above_valence_edge_in_hse06_ev": 1.7, "below_conduction_edge_in_hse06_ev": 4.24}, {"from_charge": "0", "to_charge": "−1", "above_valence_edge_in_hse06_ev": 6.0, "below_conduction_edge_in_hse06_ev": -0.06, "notes_on_hse06": ["Here it lies within the conduction band."]}, {"from_charge": "−1", "to_charge": "0", "above_valence_edge_in_hse06_ev": 3.4, "below_conduction_edge_in_hse06_ev": 2.54}], "u_by_charge_in_hse06_ev": {"+2": 1.12, "+1": -0.04, "0": 1.78}, "states_in_hse06": [{"charge": "+3", "unpaired_electrons": 0, "lowest_of_the_charges_tried_at_fermi_levels": "below 1.89 eV", "formation_energy_in_r2scan_ev": -0.37, "correction_included_in_hse06_ev": 1.49, "bonds_of_the_added_Re": "O at 1.77, O at 1.77, O at 1.82, O at 1.87, O at 1.99, O at 1.99 Å", "unpaired_electrons_tried_in_either_method": [0], "starts": {"HSE06": 1, "r²SCAN": 8}, "largest_force_ev_per_angstrom": 0.017, "relaxed_positions_of_atoms_that_moved_over_0.15_angstrom": {"La1": [2.81, 0.65, 9.15], "La2": [9.06, 11.32, 8.19], "La3": [2.38, 6.85, 5.68], "La4": [4.6, 9.82, 5.08], "La5": [11.35, 7.71, 8.4], "La6": [0.33, 6.29, 1.36], "La7": [6.97, 10.27, 11.11], "La8": [9.93, 10.13, 2.49], "La9": [8.33, 5.04, 3.66], "La10": [0.85, 10.59, 6.17], "La11": [7.99, 6.26, 10.86], "La12": [9.06, 1.3, 4.62], "La13": [4.85, 4.57, 8.55], "La14": [9.23, 0.99, 11.36], "La15": [0.94, 12.08, 2.01], "La16": [0.82, 3.61, 7.27], "La17": [2.64, 9.25, 9.03], "O21": [4.35, 7.54, 4.44], "O22": [7.11, 0.48, 9.78], "O23": [9.03, 7.62, 9.07], "O24": [3.57, 8.57, 0.22], "O25": [1.52, 12.12, 4.35], "O26": [6.91, 7.1, 3.78], "O27": [4.9, 0.91, 6.67], "O28": [6.74, 0.35, 4.64], "O29": [8.83, 8.78, 4.31], "O30": [3.72, 6.82, 9.51], "O31": [2.59, 10.94, -0.12], "O32": [4.61, 9.06, 7.29], "O33": [7.02, 9.05, 8.51], "O34": [2.33, 9.23, 4.8], "O35": [6.41, 9.74, 3.67], "O36": [3.05, 6.07, 0.96], "O37": [12.05, 10.11, 3.44], "O38": [2.83, 4.44, 9.92], "O39": [4.78, 1.96, 10.32], "O40": [10.44, 5.95, 11.03], "O41": [8.98, 4.3, 9.8], "O42": [4.22, 11.97, 4.3], "O43": [11.21, 11.27, 0.64], "O45": [10.58, 6.01, 3.37], "O46": [1.49, 7.43, 3.14], "O47": [9.98, 9.59, 6.67], "O48": [10.01, 0.94, 9.1], "O49": [5.43, 2.67, 2.05], "O50": [9.8, 4.78, 5.46], "O51": [5.14, 7.06, 1.94], "O52": [0.97, 3.93, 1.17], "O53": [6.51, 10.91, 6.89], "O54": [10.41, 2.74, 7.09], "O55": [5.13, 10.69, 9.31], "O56": [7.3, 4.71, 1.54], "O57": [7.18, 2.38, 0.22], "O58": [8.11, 7.66, 6.54], "O59": [2.44, 11.09, 7.78], "O60": [1.98, 5.68, 7.83], "O61": [6.61, 3.03, 8.78], "O62": [10.86, 12.33, 6.84], "O63": [1.15, 6.76, 10.08], "O64": [0.62, 5.17, 5.34], "O65": [9.38, 10.45, 10.39], "O66": [11.64, 3.69, 10.06], "O67": [11.1, 2.06, 1.1], "O69": [2.62, 1.83, 5.34], "O70": [0.67, 1.34, 8.02], "O71": [4.53, 5.36, 6.33], "O72": [6.97, 6.21, 8.49], "O73": [11.81, 9.85, 9.44], "O74": [10.96, 8.73, 0.75], "O75": [7.89, 11.58, 1.59], "O76": [10.6, 7.3, 5.71], "O77": [6.02, 7.86, 10.81], "O78": [1.37, 8.37, 7.18], "O79": [2.63, 1.45, 2.59], "O80": [3.36, 2.81, 7.57], "O81": [4.9, 3.01, 5.26], "O82": [2.59, 9.88, 2.28], "O83": [7.71, 0.97, 6.83], "O84": [5.36, 5.39, 10.94], "O85": [10.01, 0.19, 3.09], "O86": [7.99, 2.64, 2.83], "O87": [7.03, 4.46, 5.61], "O88": [8.0, 8.58, 1.83], "O89": [1.74, 1.85, 11.03], "O90": [10.86, 5.34, 8.34], "Si91": [5.72, 9.95, 8.04], "Si92": [2.6, 0.79, 4.06], "Si93": [7.45, 8.6, 3.33], "Si95": [6.92, 3.14, 1.67], "Si96": [10.95, 10.08, 10.79], "Si99": [6.38, 1.92, 9.97], "Si100": [10.91, 1.37, 7.83], "Si101": [7.73, 7.6, 8.12], "Si102": [0.39, 2.7, 0.29], "Si103": [10.5, 4.84, 9.86], "Si104": [1.64, 9.02, 3.33], "Si105": [5.31, 6.72, 3.5], "Si106": [10.93, 5.84, 4.95], "Si107": [9.38, 8.39, 5.81], "Si108": [5.44, 4.53, 5.3], "Si109": [6.36, 0.34, 6.21], "Re110": [4.47, 6.8, 0.22]}}, {"charge": "+2", "unpaired_electrons": 1, "carriers": "on or beside the defect", "lowest_of_the_charges_tried_at_fermi_levels": "above 1.89 eV and below 2.99 eV", "formation_energy_in_r2scan_ev": 0.95, "correction_included_in_hse06_ev": 0.75, "bonds_of_the_added_Re": "O at 1.77, O at 1.83, O at 1.87, O at 1.94, O at 2.03, O at 2.03 Å", "atoms_with_most_spin": [{"atom": "Re110", "spin": 0.7}, {"atom": "O84", "spin": 0.15, "from_the_added_atom_angstrom": 1.9, "bonds": "Re at 1.87, La at 2.45, La at 2.63, La at 2.97 Å"}], "unpaired_electrons_tried_in_either_method": [1], "starts": {"HSE06": 1, "r²SCAN": 9}, "largest_force_ev_per_angstrom": 0.01, "relaxed_positions_of_atoms_that_moved_over_0.15_angstrom": {"La1": [2.81, 0.66, 9.17], "La2": [9.05, 11.3, 8.2], "La3": [2.38, 6.84, 5.68], "La4": [4.6, 9.79, 5.05], "La5": [11.35, 7.69, 8.42], "La6": [0.33, 6.28, 1.35], "La7": [6.96, 10.21, 11.12], "La8": [9.93, 10.12, 2.49], "La9": [8.3, 5.05, 3.7], "La11": [7.87, 6.21, 10.88], "La12": [9.05, 1.29, 4.63], "La13": [4.87, 4.56, 8.6], "La14": [9.22, 0.98, 11.38], "La15": [0.98, 12.08, 1.98], "La16": [0.79, 3.6, 7.3], "La17": [2.65, 9.24, 9.05], "La20": [3.35, 3.27, 0.94], "O21": [4.34, 7.52, 4.41], "O22": [7.1, 0.46, 9.8], "O23": [9.02, 7.62, 9.1], "O24": [3.54, 8.61, 0.21], "O25": [1.53, 12.11, 4.34], "O26": [6.91, 7.11, 3.82], "O27": [4.89, 0.91, 6.68], "O28": [6.73, 0.35, 4.64], "O29": [8.84, 8.77, 4.31], "O30": [3.68, 6.78, 9.41], "O31": [2.58, 10.99, -0.06], "O32": [4.6, 9.05, 7.28], "O33": [7.03, 9.04, 8.47], "O34": [2.31, 9.22, 4.82], "O35": [6.43, 9.74, 3.68], "O36": [3.04, 6.04, 0.93], "O37": [12.05, 10.12, 3.43], "O38": [2.76, 4.41, 9.86], "O39": [4.79, 1.96, 10.32], "O40": [10.41, 5.95, 11.06], "O41": [8.95, 4.27, 9.84], "O42": [4.22, 11.96, 4.3], "O43": [11.22, 11.28, 0.64], "O45": [10.57, 6.0, 3.37], "O46": [1.47, 7.43, 3.14], "O47": [10.0, 9.58, 6.67], "O48": [9.99, 0.93, 9.11], "O49": [5.42, 2.68, 2.07], "O50": [9.81, 4.78, 5.47], "O51": [5.21, 7.02, 1.92], "O52": [0.97, 3.93, 1.19], "O53": [6.48, 10.89, 6.87], "O54": [10.4, 2.72, 7.1], "O55": [5.14, 10.67, 9.31], "O56": [7.35, 4.68, 1.59], "O57": [7.17, 2.35, 0.25], "O58": [8.15, 7.63, 6.54], "O59": [2.44, 11.09, 7.81], "O60": [1.85, 5.69, 7.82], "O61": [6.63, 3.0, 8.78], "O62": [10.85, 12.31, 6.85], "O63": [1.14, 6.76, 10.08], "O64": [0.62, 5.14, 5.33], "O65": [9.37, 10.44, 10.41], "O66": [11.62, 3.7, 10.09], "O67": [11.11, 2.05, 1.12], "O69": [2.63, 1.82, 5.33], "O70": [0.66, 1.33, 8.05], "O72": [6.99, 6.18, 8.45], "O73": [11.8, 9.85, 9.44], "O74": [10.97, 8.73, 0.76], "O75": [7.89, 11.56, 1.59], "O76": [10.63, 7.3, 5.7], "O77": [6.01, 7.85, 10.73], "O78": [1.37, 8.37, 7.19], "O79": [2.65, 1.45, 2.58], "O80": [3.33, 2.78, 7.58], "O81": [4.9, 3.03, 5.3], "O82": [2.61, 9.88, 2.32], "O83": [7.7, 0.93, 6.84], "O84": [5.4, 5.29, 10.88], "O85": [9.99, 0.18, 3.1], "O86": [7.97, 2.59, 2.86], "O87": [7.01, 4.48, 5.67], "O88": [8.0, 8.57, 1.84], "O89": [1.75, 1.87, 11.03], "O90": [10.8, 5.32, 8.37], "Si91": [5.71, 9.93, 8.02], "Si92": [2.61, 0.79, 4.05], "Si93": [7.46, 8.59, 3.35], "Si95": [6.92, 3.12, 1.7], "Si96": [10.95, 10.08, 10.79], "Si99": [6.38, 1.91, 9.98], "Si100": [10.89, 1.36, 7.84], "Si102": [0.39, 2.71, 0.3], "Si103": [10.47, 4.84, 9.9], "Si104": [1.63, 9.01, 3.34], "Si105": [5.31, 6.71, 3.46], "Si106": [10.94, 5.83, 4.94], "Si107": [9.4, 8.38, 5.81], "Si108": [5.42, 4.56, 5.34], "Si109": [6.35, 0.33, 6.21], "Re110": [4.45, 6.79, 0.16]}}, {"charge": "+1", "unpaired_electrons": 2, "carriers": "on or beside the defect", "formation_energy_in_r2scan_ev": 3.31, "correction_included_in_hse06_ev": 0.3, "bonds_of_the_added_Re": "O at 1.81, O at 1.85, O at 1.99, O at 2.00, O at 2.11, O at 2.17 Å", "atoms_with_most_spin": [{"atom": "Re110", "spin": 1.4}, {"atom": "O77", "spin": 0.15, "from_the_added_atom_angstrom": 1.8, "bonds": "Re at 1.81, La at 2.50, La at 2.56 Å"}, {"atom": "O84", "spin": 0.11, "from_the_added_atom_angstrom": 1.8, "bonds": "Re at 1.85, La at 2.50, La at 2.55, La at 3.10 Å"}], "other_minima": [{"uncorrected_energy_over_this_in_hse06_ev": 0.36, "unpaired_electrons": 0}], "unpaired_electrons_tried_in_either_method": [0, 2], "starts": {"HSE06": 2, "r²SCAN": 14}, "largest_force_ev_per_angstrom": 0.022, "relaxed_positions_of_atoms_that_moved_over_0.15_angstrom": {"La1": [2.78, 0.65, 9.21], "La2": [9.09, 11.38, 8.07], "La3": [2.13, 6.78, 5.72], "La4": [4.63, 9.33, 4.56], "La5": [11.28, 7.72, 8.74], "La6": [0.18, 6.16, 1.4], "La7": [6.95, 10.24, 10.85], "La8": [9.86, 10.04, 2.52], "La9": [7.89, 5.77, 3.74], "La11": [7.91, 5.93, 10.84], "La12": [9.13, 1.44, 4.46], "La13": [4.82, 4.65, 8.48], "La14": [9.16, 1.0, 11.35], "La17": [2.69, 9.16, 9.17], "La18": [5.84, 0.13, 2.59], "La19": [8.4, 3.92, 7.35], "O21": [3.77, 7.2, 3.96], "O22": [7.07, 0.49, 9.73], "O23": [8.87, 7.57, 9.34], "O24": [3.62, 8.45, 0.34], "O30": [3.76, 6.77, 9.45], "O32": [4.68, 9.29, 6.86], "O35": [6.7, 10.06, 3.64], "O36": [3.49, 5.75, 1.61], "O38": [2.88, 4.44, 10.04], "O41": [9.02, 4.15, 9.63], "O43": [11.08, 11.27, 0.66], "O44": [5.2, 5.08, 3.65], "O45": [10.5, 5.93, 3.28], "O46": [1.23, 7.39, 3.05], "O47": [10.32, 9.43, 7.03], "O48": [9.98, 1.0, 9.02], "O49": [5.46, 2.58, 2.05], "O51": [5.59, 7.03, 1.95], "O52": [0.95, 3.86, 1.18], "O54": [10.45, 2.74, 6.96], "O55": [5.19, 10.56, 9.15], "O56": [7.51, 4.49, 1.79], "O57": [7.12, 2.5, 0.05], "O58": [8.56, 7.43, 6.74], "O60": [1.95, 5.58, 7.93], "O61": [6.49, 3.01, 8.67], "O62": [10.9, 12.3, 6.79], "O63": [1.24, 6.74, 10.22], "O65": [9.41, 10.43, 10.15], "O66": [11.67, 3.62, 10.03], "O67": [11.08, 2.01, 1.1], "O68": [5.03, 10.56, 1.25], "O70": [0.67, 1.3, 7.98], "O71": [4.3, 5.48, 6.23], "O72": [6.98, 6.09, 8.39], "O73": [11.98, 9.86, 9.6], "O74": [10.76, 8.69, 0.66], "O75": [8.0, 11.33, 1.4], "O77": [6.24, 7.85, 10.64], "O78": [1.4, 8.29, 7.38], "O79": [2.68, 1.28, 2.62], "O80": [3.29, 2.77, 7.56], "O84": [5.5, 5.25, 10.86], "O85": [10.08, 0.1, 3.18], "O86": [7.98, 1.97, 2.42], "O87": [6.81, 4.59, 5.61], "O88": [8.31, 8.06, 2.64], "O89": [1.73, 1.79, 11.05], "O90": [10.92, 5.34, 8.3], "Si93": [7.54, 8.73, 3.89], "Si95": [6.96, 2.98, 1.64], "Si96": [10.92, 10.1, 10.78], "Si97": [2.35, 5.85, 9.48], "Si99": [6.31, 1.93, 9.89], "Si100": [10.9, 1.38, 7.75], "Si102": [0.38, 2.64, 0.29], "Si103": [10.52, 4.74, 9.75], "Si105": [4.44, 6.29, 2.84], "Si108": [5.24, 4.64, 5.23], "Re110": [4.74, 6.8, 0.17]}}, {"charge": "0", "unpaired_electrons": 3, "carriers": "on or beside the defect", "lowest_of_the_charges_tried_at_fermi_levels": "above 2.99 eV and below 4.75 eV", "formation_energy_in_r2scan_ev": 5.61, "bonds_of_the_added_Re": "O at 1.93, O at 1.97, O at 2.00, O at 2.04, O at 2.14, O at 2.23 Å", "atoms_with_most_spin": [{"atom": "Re110", "spin": 2.19}, {"atom": "O77", "spin": 0.19, "from_the_added_atom_angstrom": 1.9, "bonds": "Re at 1.93, La at 2.37, La at 2.41 Å"}, {"atom": "O84", "spin": 0.18, "from_the_added_atom_angstrom": 2.0, "bonds": "Re at 1.97, La at 2.40, La at 2.40, La at 3.09 Å"}, {"atom": "O51", "spin": 0.1, "from_the_added_atom_angstrom": 2.0, "bonds": "Si at 1.62, Re at 2.00 Å"}], "unpaired_electrons_tried_in_either_method": [1, 3], "starts": {"HSE06": 1, "r²SCAN": 14}, "largest_force_ev_per_angstrom": 0.022, "relaxed_positions_of_atoms_that_moved_over_0.15_angstrom": {"La1": [2.78, 0.67, 9.21], "La2": [9.07, 11.36, 8.08], "La3": [2.13, 6.78, 5.74], "La4": [4.63, 9.32, 4.53], "La5": [11.31, 7.69, 8.74], "La6": [0.17, 6.16, 1.39], "La7": [6.91, 10.15, 10.86], "La8": [9.86, 10.06, 2.53], "La9": [7.87, 5.76, 3.77], "La11": [7.83, 6.01, 10.89], "La12": [9.13, 1.45, 4.49], "La13": [4.89, 4.65, 8.59], "La14": [9.15, 0.97, 11.34], "La17": [2.7, 9.17, 9.18], "La18": [5.87, 0.14, 2.57], "La19": [8.43, 3.97, 7.4], "O21": [3.75, 7.17, 3.97], "O22": [7.08, 0.47, 9.72], "O23": [8.91, 7.6, 9.31], "O24": [3.66, 8.56, 0.28], "O30": [3.74, 6.78, 9.41], "O31": [2.61, 10.92, 0.1], "O35": [6.72, 10.06, 3.64], "O36": [3.49, 5.64, 1.67], "O38": [2.85, 4.45, 10.02], "O39": [4.74, 1.88, 10.26], "O40": [10.45, 5.89, 10.9], "O41": [8.98, 4.14, 9.71], "O43": [11.09, 11.27, 0.66], "O44": [5.25, 5.11, 3.72], "O45": [10.51, 5.92, 3.28], "O46": [1.24, 7.4, 3.03], "O47": [10.33, 9.42, 7.03], "O48": [9.97, 1.0, 9.01], "O49": [5.46, 2.59, 2.06], "O51": [5.56, 7.03, 1.98], "O52": [0.93, 3.87, 1.18], "O55": [5.18, 10.54, 9.13], "O56": [7.52, 4.48, 1.82], "O57": [7.11, 2.44, 0.08], "O58": [8.57, 7.42, 6.73], "O60": [1.81, 5.64, 7.95], "O61": [6.53, 2.98, 8.66], "O62": [10.9, 12.28, 6.79], "O65": [9.41, 10.44, 10.16], "O66": [11.65, 3.64, 10.03], "O67": [11.08, 2.01, 1.08], "O68": [5.03, 10.63, 1.26], "O70": [0.65, 1.31, 7.99], "O71": [4.28, 5.5, 6.28], "O72": [7.01, 6.09, 8.37], "O73": [11.97, 9.84, 9.62], "O74": [10.74, 8.69, 0.69], "O75": [8.02, 11.31, 1.41], "O77": [6.32, 7.86, 10.64], "O78": [1.41, 8.31, 7.37], "O79": [2.68, 1.29, 2.62], "O84": [5.58, 5.18, 10.82], "O85": [10.08, 0.1, 3.21], "O86": [7.98, 1.96, 2.43], "O87": [6.8, 4.6, 5.68], "O88": [8.31, 8.04, 2.66], "O89": [1.73, 1.81, 11.03], "O90": [10.81, 5.3, 8.29], "Si93": [7.55, 8.72, 3.9], "Si95": [6.97, 2.97, 1.65], "Si96": [10.9, 10.09, 10.79], "Si97": [2.34, 5.88, 9.48], "Si99": [6.33, 1.91, 9.88], "Si100": [10.89, 1.37, 7.74], "Si102": [0.37, 2.66, 0.28], "Si103": [10.47, 4.75, 9.78], "Si105": [4.44, 6.25, 2.87], "Re110": [4.69, 6.79, 0.18]}}, {"charge": "−1", "unpaired_electrons": 2, "carriers": "on or beside the defect", "lowest_of_the_charges_tried_at_fermi_levels": "above 4.75 eV", "formation_energy_in_r2scan_ev": 9.5, "correction_included_in_hse06_ev": -0.07, "bonds_of_the_added_Re": "O at 2.00, O at 2.02, O at 2.03, O at 2.11, O at 2.19, O at 2.30 Å", "atoms_with_most_spin": [{"atom": "Re110", "spin": 1.54}, {"atom": "O84", "spin": 0.12, "from_the_added_atom_angstrom": 2.0, "bonds": "Re at 2.02, La at 2.33, La at 2.41, La at 2.84 Å"}], "other_minima": [{"uncorrected_energy_over_this_in_hse06_ev": 0.61, "unpaired_electrons": 4}], "unpaired_electrons_tried_in_either_method": [0, 2, 4], "starts": {"HSE06": 2, "r²SCAN": 21}, "largest_force_ev_per_angstrom": 0.04, "relaxed_positions_of_atoms_that_moved_over_0.15_angstrom": {"La1": [2.78, 0.65, 9.21], "La2": [9.06, 11.35, 8.08], "La3": [2.11, 6.78, 5.73], "La4": [4.64, 9.31, 4.49], "La5": [11.3, 7.67, 8.79], "La6": [0.2, 6.15, 1.4], "La7": [6.89, 10.14, 10.83], "La8": [9.85, 10.06, 2.54], "La9": [7.85, 5.75, 3.77], "La11": [7.61, 6.09, 10.94], "La12": [9.12, 1.46, 4.5], "La13": [4.88, 4.61, 8.59], "La14": [9.15, 0.97, 11.34], "La16": [0.76, 3.6, 7.36], "La17": [2.74, 9.14, 9.18], "La18": [5.89, 0.14, 2.56], "La19": [8.44, 4.04, 7.45], "O21": [3.77, 7.17, 3.95], "O22": [7.08, 0.45, 9.69], "O23": [8.9, 7.61, 9.32], "O24": [3.7, 8.56, 0.25], "O30": [3.75, 6.75, 9.33], "O31": [2.61, 10.92, 0.1], "O33": [7.04, 8.99, 8.13], "O35": [6.75, 10.05, 3.63], "O36": [3.47, 5.57, 1.72], "O38": [2.78, 4.44, 9.95], "O39": [4.75, 1.85, 10.22], "O40": [10.48, 5.95, 10.91], "O41": [8.92, 4.19, 9.78], "O43": [11.1, 11.29, 0.67], "O44": [5.27, 5.1, 3.74], "O45": [10.54, 5.88, 3.28], "O46": [1.22, 7.4, 3.07], "O47": [10.34, 9.39, 7.06], "O48": [9.96, 0.99, 9.02], "O49": [5.45, 2.57, 2.06], "O51": [5.61, 6.94, 1.97], "O52": [0.94, 3.87, 1.17], "O55": [5.16, 10.56, 9.08], "O56": [7.49, 4.47, 1.83], "O57": [7.1, 2.39, 0.08], "O58": [8.58, 7.39, 6.75], "O60": [1.7, 5.69, 7.96], "O61": [6.55, 2.96, 8.65], "O62": [10.9, 12.28, 6.8], "O65": [9.42, 10.45, 10.16], "O66": [11.58, 3.65, 10.05], "O67": [11.09, 2.01, 1.1], "O68": [5.02, 10.65, 1.27], "O70": [0.64, 1.3, 8.0], "O71": [4.23, 5.5, 6.27], "O72": [6.97, 6.12, 8.39], "O73": [11.98, 9.84, 9.63], "O74": [10.75, 8.71, 0.7], "O75": [8.05, 11.32, 1.42], "O77": [6.28, 8.0, 10.58], "O78": [1.42, 8.33, 7.36], "O79": [2.68, 1.26, 2.6], "O81": [4.7, 3.15, 5.29], "O84": [5.47, 4.98, 10.81], "O85": [10.06, 0.1, 3.25], "O86": [7.98, 1.97, 2.43], "O87": [6.78, 4.63, 5.74], "O88": [8.34, 8.01, 2.71], "O89": [1.71, 1.82, 11.0], "O90": [10.73, 5.29, 8.31], "Si93": [7.57, 8.72, 3.94], "Si95": [6.96, 2.96, 1.64], "Si96": [10.91, 10.11, 10.8], "Si99": [6.34, 1.89, 9.86], "Si100": [10.88, 1.36, 7.75], "Si102": [0.36, 2.66, 0.28], "Si103": [10.4, 4.78, 9.83], "Si105": [4.45, 6.22, 2.86], "Re110": [4.71, 6.72, 0.16]}}]}